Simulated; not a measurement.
{"formula": "LaMgRh2", "space_group": "P4/mmm", "property": "optical response and colour of a metal", "method": {"name": "r²SCAN", "program": "dft", "known_error": "In our tests on 21 metals, its reflectance near 633 nm missed the measured one by 4 percentage points in the median, but by 19 to 28 in copper, TiN and AuAl₂, and in an earlier test by 38 in VN."}, "notes": ["The spectrum is that of independent particles, without local fields or spin–orbit coupling. The free electrons' damping isn't calculated, but taken as 0.1 eV. The transitions between bands are smeared by 0.1 eV, and their lifetimes, which would smooth peaks and dips, are left out.", "A reflectance is a flat surface's at normal incidence, and the colour is that of its mirror reflection in daylight. They and ε are means over polarisations. The film is free-standing and has that mean ε, and the sunlight is AM1.5G. The sphere is far smaller than the wavelength, and a value for a range is a mean over photon energy.", "r²SCAN misplaces the f levels of La, so the transitions from or to them are unreliable.", "The lowest plasmon is taken as the first energy at which ε₁ rises through zero with an ε₂ under 2, or under 5 if that zero is sharp. The strongest peak of energy loss can lie far higher. Over 8 eV ε₁ often grazes zero, so the plasmon can be many eV wide, and another zero could have counted. Its energy hasn't been tested against measurement."], "caution": "The crystal's structure or ground state is in some doubt; see the notes after the results.", "structure": {"cell": {"a": 4.554, "c": 3.605}, "sites": [["La", "1a", 0, 0, 0], ["Mg", "1c", 0.5, 0.5, 0], ["Rh", "2e", 0, 0.5, 0.5]], "relaxed_in": "r²SCAN", "starting_structure": "a calculated one from the Alexandria database"}, "values": {"unscreened_plasma_energy_of_free_electrons_eV": 4.68, "least_unscreened_plasma_energy_over_polarisations_eV": 3.34, "polarisation_of_plasmon_and_onset": "across c", "lowest_plasmon_eV": 12.36, "interband_onset_eV": null, "reflectance_percent": {"450 nm": 49, "550 nm": 56, "633 nm": 56, "650 nm": 55}, "permittivity_at_633_nm": {"ε1": 5.7, "ε2": 27}, "interband_ε2": {"0.5 eV": 2.3, "0.75 eV": 9.0, "1 eV": 17, "1.25 eV": 23, "1.5 eV": 25, "2 eV": 27, "3 eV": 14, "5 eV": 11}, "colour_CIELAB": {"L*": 79, "a*": -1, "b*": 6, "C*": 7}, "sunlight_absorbed_by_an_opaque_piece_percent": 46, "daylight_through_a_10_nm_film_percent": 20, "width_of_hyperbolic_range_eV": 0.16, "absorption_of_a_small_sphere_in_water_um2_per_um3": {"400 to 700 nm": 14, "700 to 1350 nm": 4.8}, "mean_interband_ε2_from_800_to_2500_nm": 16}, "ground_state": {"method": "r²SCAN", "program": "dft", "energy_above_hull_meV_per_atom": 58, "magnetic_order": "none"}, "notes_on_the_results": {"notes": ["The free electrons' plasma energy is 4.68 eV (5.2 across c and 3.3 along c). The plasmon is given for light polarised across c, where the crystal conducts best. That polarisation's ε₁ first rises through zero at 0.93 eV, but with an ε₂ of 17 that is too damped to count as a plasmon. The lowest zero that is sharp, or has little loss, is the plasmon at 12.36 eV.", "Up to 8 eV, the mean ε₂ of the transitions between bands has local peaks of 27 at 2.0 eV and 14 at 4.6 eV. For light polarised across c, the ε₂ of the transitions between bands is already over 1 at 0.3 eV, the lowest energy that is looked at, so no onset is given. A clear window, in which it stays under 1 just above the plasmon, is looked for only where the plasmon lies under 5 eV.", "The absorption of a small sphere of it in water has no strong, clear peak between 0.5 and 5 eV, but rises to 47 μm² per μm³ by 5 eV. The sphere's plasmon needs ε₁ near −3.5 and a small ε₂.", "From 0.60 eV to 0.76 eV the crystal is hyperbolic: ε₁ is negative for one polarisation and positive for another, and in both larger in size than ε₂. The loss matters least at 0.71 eV, where ε is −22 + 14i across c and 20 + 13i along c. Its lower end is set by the positive ε₁, and just beyond it ε is 9.0 + 9.6i along c. Its upper end is set by the negative ε₁, and just beyond it ε is −14 + 14i across c.", "The remaining notes are on the crystal's structure and ground state.", "Learned potentials relaxed some other structures of this formula and put them higher, and DFT didn't calculate them, so one may still be lower."]}, "run_times": {"this_property": ["r²SCAN single point with independent-particle optics (4 atoms, 768 k-points, 384-point k-mesh for the optics, 73 bands, k·p interpolation between the k-points): 39 s on 4 vCPUs (AMD EPYC)."]}}